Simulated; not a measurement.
{"step": "hfac* → CHC(CF3)O* + CF3CO*", "abbreviations": {"hfac": "hexafluoroacetylacetonate, C5HO2F6"}, "face": "Ru(0001)", "about": "Part of a network of reactions for the thermal atomic layer deposition of Ru on itself. The slab was cut from the crystal at rev-vdW-DF2's lattice (a = 2.711, c = 4.276 Å), and is 6.4 Å thick, with its lowest 50% of atoms held. In rev-vdW-DF2's tests of this slab with Cl, CO and an adatom, a finer k-mesh than the energies' moved an energy of adsorption by up to 0.01 eV (0.5%), a wider cell (where the site was the same) by 0.01 eV (0.6%), and more held layers by 0.07 eV (3.3%), where the percentages are of those energies' mean size.", "method": "Plane-wave PAW DFT in our DFT code. rev-vdW-DF2 made the structures and vibrations, from starts that learned potentials proposed, and r²SCAN+rVV10, optB88-vdW and RPBE are single points on those structures. optB88-vdW is close kin to rev-vdW-DF2, so their agreement shows little, and RPBE has no dispersion, so it binds large fragments too weakly. A star marks what is adsorbed. Each fragment is alone in its cell on a clean face, where a film that grows is crowded and rough. Energies are electronic, with no zero-point energy unless they say so. The slab is Ru100, with its lowest 50 atoms held, in a cell of 1.59 nm² by 25 Å, with a dipole correction. Its k-mesh is 2×2 shifted for structures and 3×3 shifted for energies, which are extrapolated from a Gaussian smearing of 0.2 eV. Each energy had a search for lower electronic states. rev-vdW-DF2's also tested for a magnet, and the other methods have spin only where it found one. Wavenumbers are with the slab held still, so by the reduced mass the stretch of a bond to one of its atoms is too low, by up to about half where that atom is much the lighter. Reactants and products are each at their lowest found, and apart, from runs that aren't among those timed here. Atoms count as bonded within 1.22 times the sum of their covalent radii plus 0.1 Å, and hollows of different stacking aren't told apart.", "search": "The learned potential PET-MAD began 18 scans and 40 guesses with the bonds half made, and refined the lowest, which it also tried at 24 other places. Another learned potential climbed from 32 copies of the lowest tops. DFT tried 4 of the lowest paths, and a lower one may exist. Moves between sites and conformers are taken to be faster than the step. One calculator jumped between all these structures, which is the likely cause of any warning on its trajectory's energy.", "known_errors": ["Against 15 barriers of small molecules on Ru, Rh, Ir and NiAl, derived from measurements (three are those of functionals that match molecular beams, one of them RPBE), the mean absolute error was 0.41 eV (46% of the mean size) in rev-vdW-DF2, 0.50 (55%) in r²SCAN+rVV10, 0.35 (39%) in optB88-vdW and 0.16 (18%) in RPBE. On average rev-vdW-DF2 put the 7 from the gas 0.56 eV (77%) too low, the 5 splittings on the surface 0.29 eV (31%) too low and the 3 recombinations 0.28 eV (22%) too high. In rev-vdW-DF2, 29 differences between them of over 0.2 eV (0.87 on average) were 58% off, and 86% had the right sign. So rev-vdW-DF2 missed our pass mark (0.2 eV and 25%, with differences under 50% off and 85% right in sign). RPBE met it. Trends between faces are barely tested. No measured case had a halogen, a precursor or a large ligand, or was on Mo or a silicide.", "A random 162 steps were searched again on PET-MAD alone, about three times as hard and from another seed. In rev-vdW-DF2 its top was over 0.1 eV lower (about 14% of a typical barrier) in 24, and that much higher in 11. Only 10 of the lower ones were converged saddles that lead to the products, and those were at most 0.5 eV lower.", "As a test of the program alone, VASP made r²SCAN+rVV10 single points on the same structures for 1099 steps of smaller fragments without spin. Its barriers differed from our DFT code's by a mean 0.004 eV (0.6% of their mean size), and by at most 0.03."], "outcome": "The top is a saddle that was converged on DFT's forces, with a negative curvature along its mode. DFT relaxations from its two sides gave the structures before and after it. Those could stop at 0.05 eV/Å, so either may be a shelf and no true minimum.", "top_above_the_reactants_eV": {"rev-vdW-DF2": 0.72, "r²SCAN+rVV10": 0.82, "optB88-vdW": 0.74, "RPBE": 0.51, "range": "0.31 eV, 44% of their mean size (0.10 eV without RPBE)"}, "reaction_energy_eV": {"rev-vdW-DF2": 0.08, "r²SCAN+rVV10": 0.16, "optB88-vdW": 0.12, "RPBE": -0.23, "range": "0.39 eV, 264% of their mean size (0.08 eV without RPBE)", "signs": "differ, but only by RPBE's"}, "rates": {"about": "By transition-state theory, at kT/h over the highest in free energy of the top and the two sides, with no tunnelling, diffusion or count of equivalent paths. Where two fragments meet, a constant is per site, and is to be multiplied by both coverages. The adsorbate's atoms vibrate harmonically on a rigid slab, with imaginary modes and those under 50 cm⁻¹ raised to that, which understates the entropy of what is loosely bound.", "°C": [200, 300, 400], "forward": {"rev-vdW-DF2_zero_point_change_to_the_top_eV": -0.09, "rev-vdW-DF2_prefactor_over_the_top_at_300_°C_per_s": "2.6e+13", "log10_rate_constant_per_s": {"rev-vdW-DF2": [6.6, 7.8, 8.7], "r²SCAN+rVV10": [5.5, 7.0, 8.0], "optB88-vdW": [6.3, 7.6, 8.6], "RPBE": [8.8, 9.7, 10.3], "range": [3.3, 2.7, 2.3], "range_without_RPBE": [1.1, 0.8, 0.7]}}, "backward": {"rev-vdW-DF2_zero_point_change_to_the_top_eV": 0.03, "rev-vdW-DF2_prefactor_over_the_top_at_300_°C_per_s": "1.8e+12", "log10_rate_constant_per_s": {"rev-vdW-DF2": [5.1, 6.4, 7.2], "r²SCAN+rVV10": [4.9, 6.1, 7.0], "optB88-vdW": [5.3, 6.5, 7.4], "RPBE": [4.1, 5.5, 6.5], "range": [1.2, 1.0, 0.9], "range_without_RPBE": [0.4, 0.4, 0.4]}}}, "in_rev-vdW-DF2": {"apart": {"hfac*": "O to 2 Ru (×2); C to 1 Ru (×2); C to 2 Ru", "CHC(CF3)O*": "C to 3 Ru; C to 1 Ru; O to 1 Ru", "CF3CO*": "O to 1 Ru; C to 2 Ru"}, "along_the_path": {"before": {"eV_against_the_top_on_the_structures_mesh": -0.27, "parting_C3–C5_Å": 1.48, "bonded": "O to 1 Ru (×2); C to 1 Ru (×3)"}, "top": {"eV_against_the_top_on_the_structures_mesh": 0.0, "parting_C3–C5_Å": 1.85, "bonded": "O to 1 Ru (×2); C to 1 Ru (×2); C to 2 Ru"}, "after": {"eV_against_the_top_on_the_structures_mesh": -0.8, "parting_C3–C5_Å": 2.79, "bonded": "O to 1 Ru (×2); C to 1 Ru; C to 3 Ru; C to 2 Ru"}}, "at_the_top": {"bonds_to_the_slab_Å": {"O1–Ru(s)": [2.04], "C2–Ru(s)": [2.22], "C3–Ru(s)": [2.13, 2.26], "C5–Ru(s)": [2.04], "O6–Ru(s)": [2.1]}, "own_bonds_Å": {"O1–C2": 1.33, "C2–C3": 1.47, "C3–C5": 1.85, "C5–O6": 1.3, "C5–C7": 1.54, "C7–F8": 1.35, "C7–F9": 1.35, "C7–F10": 1.36, "C2–C11": 1.53, "C11–F12": 1.35, "C11–F13": 1.36, "C11–F14": 1.36}, "bader_charge_e": -1.31, "bader_charges_e": {"O1": -0.99, "C2": 0.58, "C3": -0.33, "C5": 0.61, "O6": -1.03, "C7": 1.77, "F8": -0.61, "F9": -0.64, "F10": -0.62, "C11": 1.75, "F12": -0.61, "F13": -0.64, "F14": -0.64}, "work_function_eV": {"clean": 5.29, "with_it": 5.63}, "d_band_centre_of_the_bonded_atoms_when_clean_eV": -1.46, "largest_move_of_a_slab_atom_Å": 0.09, "wavenumbers_cm-1": "342i 39 45 49 55 63 79 123 154 175 184 223 229 282 293 362 393 448 458 472 496 515 552 561 580 631 656 700 756 874 885 990 1064 1081 1090 1108 1128 1163 1194 1236 1245 2841", "structure_Å": "O1 0.00 0.00 1.99; C2 -0.95 -0.93 2.11; C3 -2.34 -0.70 1.69; H4 -3.10 -1.36 2.16; C5 -3.26 0.89 1.95; O6 -4.54 0.69 2.04; C7 -2.71 1.68 3.16; F8 -2.75 0.95 4.29; F9 -1.44 2.10 2.97; F10 -3.48 2.78 3.35; C11 -0.67 -1.90 3.26; F12 -0.67 -1.25 4.45; F13 -1.62 -2.87 3.34; F14 0.53 -2.50 3.13; Ru(s) 0.19 0.59 0.05; Ru(s) -1.18 -1.76 0.06; Ru(s) -2.54 0.66 0.06; Ru(s) -5.24 0.59 0.06"}}, "notes": ["Whatever has over nine atoms other than H is in a wider cell than the rest. Each energy is taken against its own cell's clean slab."], "run_times": ["a search for a fragment's poses with the learned potential PET-MAD (114 atoms): 372 s on 16 vCPUs (AMD EPYC).", "a search for a step's saddles with the learned potential PET-MAD (114 atoms): 1,222 s on 16 vCPUs (Intel Xeon).", "rev-vdW-DF2 search for a saddle and its ends in our DFT code, with the learned potential PET-MAD choosing the steps, 2 runs (114 atoms): 955 to 4,724 s each on 16 vCPUs (AMD EPYC, Intel Xeon).", "rev-vdW-DF2 relaxation of a slab in our DFT code (100 atoms): 82 s on 16 vCPUs (AMD EPYC).", "rev-vdW-DF2 single point on a slab in our DFT code, with a search for lower electronic states, 2 runs (100 atoms): 47 to 779 s each on 16 vCPUs (AMD EPYC).", "r²SCAN+rVV10 single point on a slab in our DFT code, with a search for lower electronic states, 2 runs (100 to 114 atoms): 266 to 864 s each on 16 vCPUs (AMD EPYC, Intel Xeon).", "optB88-vdW single point on a slab in our DFT code, with a search for lower electronic states, 2 runs (100 to 114 atoms): 78 to 166 s each on 16 vCPUs (AMD EPYC).", "RPBE single point on a slab in our DFT code, with a search for lower electronic states, 2 runs (100 to 114 atoms): 54 to 127 s each on 16 vCPUs (AMD EPYC).", "searches for saddles and their ends with a learned potential, and not DFT (114 atoms): 20 s on one shared H100.", "a run of our DFT code that needed more memory (114 atoms): 1,174 s on 16 vCPUs (AMD EPYC).", "rev-vdW-DF2 single point on a slab in our DFT code, with a search for lower electronic states (114 atoms): 1,314 s on 32 vCPUs (Intel Xeon).", "rev-vdW-DF2 force constants of an adsorbate by finite differences in our DFT code, 3 runs (114 atoms): 1,088 to 1,829 s each on 16 vCPUs (AMD EPYC, Intel Xeon)."]}